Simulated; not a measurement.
{"formula": "C10H4Cl8N2Zn", "space_group": "P4_2nm", "property": "orbital make-up of the electronic states", "method": {"name": "r²SCAN+rVV10, with Löwdin's projections of the states", "program": "our DFT code", "known_error": "In our tests on 61 crystals, our DFT code and VASP agreed within 0.05 eV on a centre and 1 point on a share nine times in ten, but another choice of orbitals often changes a share by 10 to 60% of itself, and typically moves a centre by 0.1 eV, or by 0.3 for an early metal's d and 0.7 for a metal's p."}, "notes": ["Our DFT code projects the states on free atoms' orbitals, made orthogonal by Löwdin's method, and our own script averages over energy, so counts and shares are approximate.", "A shell's centre is the mean energy of the middle 80% of its filled states, over all its element's atoms, and its marks are the means around their 10% and 90% points. Its count includes its share of the bonds, so a formally empty shell has one too.", "What a shell has below the lowest energy that is counted, as in the 2s bands of N, O and F, is left out, so its count can be short.", "In our tests against measurement (in arXiv:1505.05245 and arXiv:2007.11150), r²SCAN put the d states of Zn and Cd 1.6 to 3.2 eV too high.", "Energies are from the valence-band top, and states are counted down to −12 eV, or −17 for Zn 3d. A shell may have gaps between its marks, so its centre is a mean and needn't be a level. Weight in a distant band can pull a mark far out, and the centre too.", "The shares of the highest filled and the lowest empty state are means over any states that are degenerate with them. Those within 0.3 eV can differ, since a flatter band nearby can outweigh that state.", "The rest of the states lies in shells that aren't named, such as most elements' outer s, or in no orbital, as between the atoms. Most metals' empty p shells aren't projected on, so their neighbours' counts and shares take in part of that weight.", "The remaining notes are on the crystal's structure and ground state.", "In a crystal of molecules, the gap in r²SCAN+rVV10 was typically 35 to 45% narrower than by G₀W₀ in our tests."], "values": {"filled_shells": {"Zn 3d": {"electrons_per_atom": 10.0, "centre_eV": -4.68, "lower_mark_eV": -5.3, "upper_mark_eV": -3.0}, "C 2p": {"electrons_per_atom": 2.5, "centre_eV": -5.22, "lower_mark_eV": -9.7, "upper_mark_eV": -0.7}, "N 2p": {"electrons_per_atom": 3.6, "centre_eV": -4.44, "lower_mark_eV": -8.9, "upper_mark_eV": -1.0}, "H 1s": {"electrons_per_atom": 0.7, "centre_eV": -5.8, "lower_mark_eV": -9.5, "upper_mark_eV": -3.4}, "Cl 3p": {"electrons_per_atom": 5.2, "centre_eV": -2.29, "lower_mark_eV": -5.9, "upper_mark_eV": -0.4}}, "shares_within_0.3_eV_of_the_valence_band_top_percent": {"Cl 3p": 57, "C 2p": 41, "Zn 3d": 1, "the rest": 1}, "shares_within_0.3_eV_of_the_conduction_band_bottom_percent": {"C 2p": 64, "N 2p": 23, "Cl 3p": 7, "the rest": 6}, "shares_of_the_highest_filled_state_percent": {"Cl 3p": 59, "C 2p": 39, "Zn 3d": 1, "the rest": 1}, "shares_of_the_lowest_empty_state_percent": {"C 2p": 63, "N 2p": 23, "Cl 3p": 6, "the rest": 7}}, "structure": {"cell": {"a": 12.346, "c": 5.228}, "sites": [["Zn", "2a", 0, 0, 0.0014], ["C", "4c", 0.2004, 0.2004, 0.3691], ["C", "8d", 0.054, 0.1865, 0.6705], ["C", "8d", 0.1053, 0.2423, 0.4753], ["N", "4c", 0.0934, 0.0934, 0.7619], ["H", "8d", 0.0208, 0.7838, 0.7532], ["Cl", "4c", 0.2616, 0.2616, 0.1162], ["Cl", "4c", 0.3857, 0.3857, 0.6801], ["Cl", "8d", 0.0484, 0.3588, 0.3598]], "relaxed_in": "r²SCAN+rVV10", "starting_structure": "a measured one from the Crystallography Open Database"}, "ground_state": {"method": "r²SCAN+rVV10", "program": "our DFT code", "energy_above_hull_meV_per_atom": 176, "magnetic_order": "none"}, "run_times": {"this_property": ["Our DFT code, r²SCAN+rVV10 single point with density of states (50 atoms, 45 k-points, 275-point k-mesh for the density of states): 2.9 min on 16 vCPUs (Intel Xeon)."]}}